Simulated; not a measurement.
{"formula": "CuSbAs2", "space_group": "I-42d", "property": "phonon spectrum", "method": {"name": "harmonic phonons by finite displacements in r²SCAN+rVV10", "program": "The DFT code for the forces and phonopy 4.13 for the interpolation, with our own scripts for the force constants and sums", "known_error": "In our tests on crystals that r²SCAN makes metals without moments, the entropy at 298 K was typically 2% from the measured one and at worst 13% too low (13 crystals), the highest optical frequency at Γ, without any longitudinal shift, typically 4% and at worst 14% (14), and the zone's boundary wasn't tested."}, "notes": ["The force constants are from frozen waves at 4 distinct wavevectors, on a superlattice that is at least 11 Å across.", "The electrons are smeared by 0.15 eV, which weakens any anomaly that comes from the Fermi surface.", "The sums over the modes are given whether or not the crystal survives to each temperature, and leave out anharmonicity, thermal expansion and the electrons' part.", "The k-points can move a metal's low modes far: in our tests a denser mesh raised one by half in one metal, and made a large imaginary one real in another.", "An instability that the Fermi surface causes between the calculated wavevectors could be missed, as could a weak one to a uniform strain.", "The Debye temperature is that of a Debye spectrum with the same mean frequency, and can lie far from the usual one, which rests on the sound waves.", "The dispersion's lines are in the reciprocal axes of the conventional cell, and run from Γ up to the wave that doubles the primitive cell. A point with * is interpolated, which is least sure for the lowest branches, and can make a real mode imaginary.", "Wavevectors q are in the reciprocal axes of the conventional cell.", "The values leave out spin–orbit coupling."], "caution": "Some of these results are doubtful; see the notes after them.", "structure": {"cell": {"a": 5.745, "c": 11.568}, "sites": [["Cu", "4a", 0, 0, 0], ["Sb", "4b", 0, 0, 0.5], ["As", "8d", 0.2059, 0.25, 0.125]], "relaxed_in": "r²SCAN+rVV10", "starting_structure": "a calculated one from the Alexandria database"}, "values": {"has_imaginary_modes": false, "highest_frequency_cm-1": 239, "optical_frequencies_at_gamma_cm-1": [62, 62, 85, 85, 85, 95, 162, 162, 172, 175, 178, 199, 199, 206, 207, 209, 216, 216, 227, 227, 236], "frequencies_at_zone_boundary_cm-1": {"q = (1/2, 1/2, 0)": [45, 45, 49, 49, 56, 56, 84, 84, 134, 134, 163, 163, 187, 187, 197, 197, 209, 209, 214, 214, 226, 226, 236, 236], "q = (0, 0, 1)": [50, 50, 50, 50, 61, 61, 69, 69, 112, 112, 172, 172, 194, 194, 201, 201, 204, 204, 221, 221, 227, 227, 235, 235], "q = (1/2, 0, 1/2)": [55, 56, 65, 67, 71, 73, 90, 92, 111, 126, 150, 159, 180, 189, 201, 201, 204, 207, 214, 218, 218, 229, 234, 237]}, "dispersion_cm-1": {"(ζ, 0, 0)": {"ζ = 0": [0, 0, 0, 62, 62, 85, 85, 85, 95, 162, 162, 172, 175, 178, 199, 199, 206, 207, 209, 216, 216, 227, 227, 236], "ζ = 1/4*": [32, 36, 54, 70, 71, 72, 77, 90, 96, 154, 154, 173, 177, 183, 195, 203, 203, 206, 208, 216, 219, 228, 229, 238], "ζ = 1/2*": [54, 58, 60, 61, 82, 82, 83, 87, 109, 136, 138, 166, 175, 193, 198, 203, 203, 206, 214, 218, 219, 230, 233, 238], "ζ = 3/4*": [56, 57, 59, 63, 64, 69, 71, 77, 117, 118, 154, 169, 185, 195, 202, 203, 203, 205, 219, 221, 221, 230, 233, 235], "ζ = 1": [50, 50, 50, 50, 61, 61, 69, 69, 112, 112, 172, 172, 194, 194, 201, 201, 204, 204, 221, 221, 227, 227, 235, 235]}, "(ζ, ζ, 0)": {"ζ = 0": [0, 0, 0, 62, 62, 85, 85, 85, 95, 162, 162, 172, 175, 178, 199, 199, 206, 207, 209, 216, 216, 227, 227, 236], "ζ = 1/8*": [17, 24, 44, 64, 69, 75, 79, 90, 96, 159, 159, 174, 177, 179, 197, 201, 205, 206, 208, 215, 219, 228, 228, 237], "ζ = 1/4*": [32, 48, 60, 63, 66, 79, 82, 86, 92, 156, 157, 168, 178, 184, 193, 203, 206, 206, 209, 213, 222, 229, 230, 239], "ζ = 3/8*": [44, 49, 52, 62, 63, 63, 69, 92, 112, 149, 160, 164, 181, 188, 194, 201, 209, 210, 212, 212, 224, 229, 233, 238], "ζ = 1/2": [45, 45, 49, 49, 56, 56, 84, 84, 134, 134, 163, 163, 187, 187, 197, 197, 209, 209, 214, 214, 226, 226, 236, 236]}, "(0, 0, ζ)": {"ζ = 0": [0, 0, 0, 62, 62, 85, 85, 85, 95, 162, 162, 172, 175, 178, 199, 199, 206, 207, 209, 216, 216, 227, 227, 236], "ζ = 1/4*": [13, 13, 30, 61, 61, 82, 82, 83, 91, 164, 164, 169, 177, 178, 199, 199, 206, 207, 214, 217, 217, 227, 227, 237], "ζ = 1/2*": [27, 27, 58, 59, 59, 75, 75, 78, 82, 154, 168, 168, 184, 184, 200, 200, 205, 207, 219, 219, 223, 227, 227, 237], "ζ = 3/4*": [40, 40, 54, 54, 66, 66, 70, 73, 89, 135, 171, 171, 190, 191, 201, 201, 204, 205, 220, 220, 227, 227, 230, 237], "ζ = 1": [50, 50, 50, 50, 61, 61, 69, 69, 112, 112, 172, 172, 194, 194, 201, 201, 204, 204, 221, 221, 227, 227, 235, 235]}}, "density_of_states": {"bin_width_cm-1": 20, "percent_of_modes": [0, 2, 10, 16, 7, 2, 3, 7, 5, 10, 22, 16]}, "mean_frequency_cm-1": 151, "mean_frequency_by_element_cm-1": {"Cu": 149, "Sb": 130, "As": 162}, "debye_temperature_of_the_mean_frequency_K": 289, "widest_gap_cm-1": 0, "zero_point_energy_meV_per_atom": 28.0, "vibrational_free_energy_meV_per_atom": {"50 K": 27, "100 K": 22, "200 K": 0, "298 K": -33, "600 K": -179, "1000 K": -431}, "vibrational_entropy_J_per_K_mol_atoms": {"50 K": 5.2, "100 K": 14.0, "200 K": 27.8, "298 K": 37.0, "600 K": 54.0, "1000 K": 66.6}, "isochoric_heat_capacity_J_per_K_mol_atoms": {"50 K": 8.6, "100 K": 16.8, "200 K": 22.3, "298 K": 23.7, "600 K": 24.6, "1000 K": 24.8}, "isochoric_specific_heat_at_298_K_J_per_g_K": 0.283, "mean_on_site_force_constant_N_per_m": {"Cu": 100, "Sb": 154, "As": 135}, "rms_displacement_along_one_axis_at_298_K_Å": {"Cu": 0.115, "Sb": 0.1, "As": 0.104}, "rms_displacement_along_one_axis_at_0_K_Å": {"Cu": 0.049, "Sb": 0.039, "As": 0.044}, "rms_displacement_by_axis_at_298_K_Å": {"Cu": {"c": 0.111, "perpendicular to c": 0.118}, "Sb": {"c": 0.096, "perpendicular to c": 0.101}, "As": {"c": 0.103, "perpendicular to c": 0.105}}}, "ground_state": {"method": "r²SCAN+rVV10", "program": "dft", "energy_above_hull_meV_per_atom": 67, "magnetic_order": "none"}, "notes_on_the_results": {"notes": ["The zone's boundary is listed only where a wave doubles the cell. The softest mode there has 44% of its kinetic energy on As, 35% on Sb and 21% on Cu.", "The spectrum has no gap wider than 6 cm⁻¹.", "It's calculated as a metal, without LO–TO splitting, so if the real crystal has a gap, the top of each band of modes may be too low."]}, "run_times": {"this_property": ["r²SCAN+rVV10 single point (8 atoms, 576 k-points): 35 s on 4 vCPUs (AMD EPYC).", "r²SCAN+rVV10 single point, 31 runs: from 27 s (8 atoms, 576 k-points) to 2.3 min (16 atoms, 288 k-points) on 16 vCPUs (AMD EPYC), summing to 36 min.", "phonopy, phonon spectrum and thermal properties from given force constants (8 atoms): 1 s on 4 vCPUs (AMD EPYC).", "phonopy, phonon density of states from given force constants (8 atoms): 1 s on 4 vCPUs (AMD EPYC).", "phonopy, phonon dispersion from given force constants (8 atoms): 1 s on 4 vCPUs (AMD EPYC).", "Together these used 9.7 vCPU-hours."]}}